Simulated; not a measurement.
{"film": "amorphous In–Ga oxide (In:Ga = 1:2)", "defect": "one added H", "method": "Plane-wave PAW DFT in VASP 6.6.1, with the potentials In_d, Ga_d_GW, Zn, O and H, at 450 eV, in a periodic amorphous cell of about 72 metal atoms, made self-consistent at the one k-point (¼, ¼, ¼). Each run begins with a rough one in PBEsol, which in a charged cell gives a BRMIX warning, as it starts from neutral atoms. Every run is a single point at a structure that r²SCAN relaxed in our DFT code, in a cell that a learned potential had quenched. A defect's structure is a minimum from a search about one site. It needn't be the lowest there, nor its charge the stable one. The cell has one defect for about 100 O, and a uniform background cancels any charge. Its O are matched to the perfect film's by the least movement, which also names any vacant site, and a distance from the defect is from the nearest of that site and its H. r²SCAN and LAK are meta-GGAs, and HSE06 is a screened hybrid. A shift is a core electron's binding energy, as XPS sees it, less its element's mean in the perfect cell. An initial-state shift has no hole, and is that of the depth of r²SCAN's 1s level, for the metals too. A shift with the hole comes from the cost in total energy of taking an electron from one atom's O 1s, In 3d, Ga 2p or Zn 2p shell and out of the cell, while the valence electrons relax, without spin, and the atoms and the other core electrons are held. That cost less the 1s level's depth is set against its mean over eight O, or two atoms of that metal, drawn at random from the perfect cell, and the difference is added to the initial-state shift. A defect's cell is aligned with the perfect one on the levels of the half of the atoms that lie furthest from the defect. The atoms described are any hydroxyl's O, the nearest metal to any H on metal and, where electrons are trapped, the nearby metal or pair of metals whose spheres gain most s electrons in r²SCAN. Beside an H, those must also match the metals that hold the electrons in our DFT code. If that leaves no O or no metal, the most changed one is added, which is that within 4 Å whose 1s level the defect moves most, up or down. In, Ga and Zn count as bonded to O within 2.65, 2.35 and 2.5 Å, and to H within 2.45, 2.2 and 2.25, and H to O within 1.3.", "film's_making": "The film is modelled by 8 cubic, periodic and stoichiometric cells of 180 atoms, with no surface and no hydrogen of their own. A learned potential cooled each from a melt, at 10 K/ps from 1,900 to 700 K, at no pressure. r²SCAN relaxed the cells to zero pressure, though a cube keeps a shear stress of about 1 GPa, and aged them: it put a vacancy (neutral, and +2) or a proton at each O, or a hydride beside each metal atom, relaxed, undid that and relaxed again, and kept any form that was over 0.04 eV lower with no O–O or metal–metal bond. A wider search can still find lower ones. A sputtered or ALD film isn't made so, and its structure may differ.", "known_errors": "An initial-state shift can have the wrong sign beside a defect: in our first 450 or so defects, r²SCAN's hole added 0.4 to 1.0 eV at a hydroxyl, and took 0.3 to 1.0 eV from a metal with trapped electrons, 0.2 ± 0.1 from a hydride's metal and 0.1 ± 0.2 from an O beside a vacancy. Beside a charged defect that was alone, with no free carriers, the shifts would be roughly 0.2 eV higher for each positive charge and lower for each negative one, which can be 100% of them, and that isn't added. The few drawn atoms leave the zero of the shifts with a hole unsure by about 0.04 eV, or 8% of a shift of 0.5 eV. In five defects' cells, a cutoff of 600 eV or four k-points moved r²SCAN's shifts by at most 0.01 eV, or 2% of their mean size. Between gases, such shifts were within about 5% of those of PySCF with all electrons, though each metal had only two or three gases. No larger cell was tried, and no second code has repeated a film.", "lab_check": "Against hydroxyls' measured O 1s shifts in eight crystalline hydroxides and oxyhydroxides, r²SCAN's were 14% (0.16 eV) off on average, mostly too small, which passes our bar of 25%. LAK's and HSE06's were 12% off. In amorphous InGaZnO₄, ZnGa₂O₄ and ZnAl₂O₄, seven separations of O 1s from a metal's line, less the same in that metal's own oxide, were 92% (0.23 eV) off in r²SCAN, which misses that bar, though the sources themselves scatter by 0.1 to 0.3 eV. The shifts of metal–metal bonds in GaSe and InSe had the right sign and were 33% too small, but are too few for a test. No shift at a vacancy or a hydride was checked.", "series": "XPS shifts: added H atoms in amorphous In–Ga oxide (In:Ga = 1:2)", "cell": {"name": "cell 4, site 100", "atoms_with_no_defect": "In24 Ga48 O108", "side_Å": 13.1, "film's_density_g/cm³": 5.82}, "charge": "+1", "hydrogen_is": "a hydroxyl", "atoms_within_4_Å_of_the_defect_or_described_below,_by_their_numbers_in_this_cell,_xyz_in_Å": "H 180: 0.00 0.00 0.00; O 103: -0.29 0.95 -0.07; O 149: 0.37 -1.59 -0.40; Ga 63: -1.08 1.60 -1.62; Ga 39: 0.32 2.48 0.84; Ga 51: 1.49 -1.36 -1.90; O 84: -2.14 -0.56 -1.81; Ga 71: 0.73 -2.50 1.24; O 77: 1.35 1.51 2.18; O 98: -0.72 -1.79 2.29; In 16: -1.29 -2.43 -1.53; O 120: 3.07 0.79 -0.18; O 163: 2.50 -1.77 1.28; O 92: 1.85 0.24 -2.79; O 174: -0.39 3.27 -1.07; O 100: -3.35 0.40 0.90; In 13: -2.74 -1.38 1.80; O 140: -0.69 1.12 -3.34; O 159: -2.51 -2.80 0.27; Ga 38: -3.68 0.21 -0.93; O 85: 0.36 -2.46 -2.90; Ga 32: 3.08 1.77 1.42; O 90: -2.93 1.70 -1.86; Ga 37: 3.04 1.44 -1.97; O 154: -1.01 3.36 1.72; O 169: 1.93 3.38 0.53", "about_this_form": ["The film doesn't go back once this defect is undone, so its changes include a lasting rearrangement."], "atoms": [{"line": "O 1s of atom 103", "is": "a hydroxyl's O", "neighbours_(and_how_many_O_each_metal_has)": "Ga at 1.86 Å (4 O), Ga at 1.88 Å (5 O); H at 0.994 Å", "from_the_defect_Å": 0.99, "in_the_perfect_film": "Ga at 1.88 Å (5 O), Ga at 1.90 Å (4 O), Ga at 1.92 Å (4 O)", "moved_from_there_Å": 0.42, "initial-state_shift_in_r²SCAN_eV": 0.82, "of_which_the_change_from_the_perfect_film_eV": 0.78, "shift_with_the_hole_eV": {"r²SCAN": 1.6, "LAK": 1.7, "HSE06": 1.62}}, {"line": "In 3d of atom 16", "is": "the most changed metal within 4 Å", "neighbours": "O at 2.06, 2.15, 2.18, 2.19, 2.20 and 2.29 Å; nearest metal Ga at 3.00 Å", "from_the_defect_Å": 3.15, "in_the_perfect_film": "O at 2.03, 2.12, 2.14, 2.17, 2.20 and 2.30 Å; nearest metal Ga at 2.96 Å", "moved_from_there_Å": 0.07, "initial-state_shift_in_r²SCAN_eV": -0.21, "of_which_the_change_from_the_perfect_film_eV": 0.37, "shift_with_the_hole_eV": {"r²SCAN": -0.18, "LAK": -0.18, "HSE06": -0.2}}], "other_atoms_within_4_Å": {"columns": "the atom (and its neighbours), its distance from the defect in Å, its initial-state shift in r²SCAN, and the change in that from the perfect film, in eV", "rows": ["O 149 (InGa2) 1.68 0.21 0.50", "Ga 63 (4 O) 2.52 0.12 -0.03", "Ga 39 (5 O) 2.64 0.15 0.04", "Ga 51 (4 O) 2.77 0.28 0.19", "O 84 (InGa2) 2.85 -0.58 0.28", "Ga 71 (5 O) 2.89 0.33 0.30", "O 77 (Ga3) 2.98 0.12 0.02", "O 98 (In2Ga) 2.99 0.03 0.16", "O 120 (Ga3) 3.17 0.25 -0.04", "O 163 (Ga3) 3.32 0.03 0.30", "O 92 (Ga3) 3.35 0.29 -0.04", "O 174 (In2Ga2) 3.47 0.17 0.38", "O 100 (In2Ga) 3.49 0.01 -0.24", "In 13 (5 O) 3.56 0.26 0.13", "O 140 (Ga3) 3.59 0.00 0.05", "O 159 (In3Ga) 3.77 0.29 0.17", "Ga 38 (5 O, was 4 O) 3.81 -0.05 0.21", "O 85 (InGa2) 3.82 -0.09 0.24", "Ga 32 (5 O, was 4 O) 3.82 0.19 -0.01", "O 90 (InGa2) 3.87 -0.20 0.46", "Ga 37 (4 O) 3.90 0.00 -0.14", "O 154 (InGa2) 3.91 0.24 0.02", "O 169 (In2Ga2) 3.93 0.11 -0.13"]}, "initial-state_shifts_in_r²SCAN_of_the_cell's_107_O_other_than_a_hydroxyl's": {"mean_change_from_the_perfect_film_of_the_15_within_4_Å_eV": 0.14, "greatest_eV": {"here": 1.02, "at_the_same_sites_in_the_perfect_film": 0.87}, "number_over_+0.8_eV": {"here": 2, "at_the_same_sites_in_the_perfect_film": 2}}, "rough_addition_to_the_shifts_beside_the_defect_if_it_were_alone,_with_no_background_or_free_carriers,_as_a_point_charge_in_the_film's_calculated_static_permittivity_eV": 0.2, "mean_seconds_for_one_hole_on_16_vCPUs,_with_the_last_two_starting_from_r²SCAN's_orbitals": {"the start in PBEsol": 329, "r²SCAN": 438, "LAK": 592, "HSE06": 3230}, "run_times": ["r²SCAN ground state, with core levels and field gradients, in VASP, 2 runs (180 to 181 atoms): 476 to 738 s each on 16 vCPUs (AMD EPYC, Intel Xeon).", "single points with a core hole in r²SCAN, then LAK, then HSE06, in VASP, 2 runs (181 atoms): 4,441 to 4,739 s each on 16 vCPUs (AMD EPYC, Intel Xeon).", "LAK ground state, with core levels and field gradients, in VASP (181 atoms): 946 s on 16 vCPUs (AMD EPYC).", "HSE06 ground state, with core levels and field gradients, in VASP (181 atoms): 2,875 s on 16 vCPUs (AMD EPYC)."]}